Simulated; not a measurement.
{"formula": "FeNi3", "space_group": "Pm-3m", "property": "relaxed structure and ground state", "method": {"name": "optB88-vdW", "program": "VASP 6.6.1", "in_general": "The crystal is relaxed with density functional theory in VASP, a plane-wave PAW code, using optB88-vdW, a nonlocal van der Waals functional, with spin. DFT starts from a learned potential's guess (PET-MAD or PET-OMat) where that lies near the starting structure, and from the starting structure too where the guess goes far. A few collinear magnetic orders are tried wherever a moment survives, and the relaxation keeps the starting symmetry unless such an order lowers it. All this is at 0 K, for perfectly ordered crystals, without zero-point energy, spin–orbit coupling or a Hubbard U. VASP gives the energies, forces and stresses, and our own optimiser moves the atoms and the cell, with the stress corrected for the finite cutoff.", "caveats": ["This functional's exchange is a GGA's, which makes a magnetic insulator's gap far too narrow, or closes it. In our test rev-vdW-DF2 gave NiCl₂ 1.0 eV, where HSE06 gave 4.2."]}, "notes": ["This functional's exchange is a GGA's, which makes a magnetic insulator's gap far too narrow, or closes it. In our test rev-vdW-DF2 gave NiCl₂ 1.0 eV, where HSE06 gave 4.2."], "values": {"volume_Å3_per_atom": 11.06, "density_g_per_cm3": 8.71, "formation_energy_eV_per_atom": -0.085, "band_gap_eV": 0.0, "magnetic_order": "ferromagnetic", "net_spin_moment_μB_per_formula_unit": 4.75, "largest_atomic_spin_moment_μB": 2.88}, "structure": {"cell": {"a": 3.537}, "sites": [["Fe", "1a", 0, 0, 0], ["Ni", "3c", 0, 0.5, 0.5]], "relaxed_in": "optB88-vdW", "starting_structure": "a measured one from the Crystallography Open Database", "before_relaxation": {"space_group": "Pm-3m", "cell": {"a": 3.545}, "sites": [["Fe", "1a", 0, 0, 0], ["Ni", "3c", 0, 0.5, 0.5]]}}, "measured": ["Measured at an unlisted temperature: a = 3.545 Å (Ahmed and Bevan, Mineralogical Magazine, 1981; COD 9013941). The relaxed volume is 0.7% smaller."], "notes_on_the_results": {"notes": ["Relaxed FeNi₃: space group Pm-3m, 4 atoms in the primitive cell, 11.06 Å³ per atom, 8.71 g/cm³", "Neighbours: Fe has 12 Ni at 2.50 Å [cuboctahedron]. Ni has 4 Fe at 2.50 Å and 8 Ni at 2.50 Å [cuboctahedron]. The shortest Fe–Fe distance is 3.54 Å.", "Formation energy: −0.085 eV per atom, from ferromagnetic bcc Fe (space group Im-3m) and ferromagnetic fcc Ni (space group Fm-3m).", "Magnetism: ferromagnetic, with a net moment of 4.75 μB per formula unit (μ₀M = 1.250 T). The moments within atomic spheres, whose radii are about 0.4 of each atom's shortest bond and so grow with it, are Fe 2.88, Ni 0.67 μB.", "This is the lowest state found from seven collinear starts. On the structure relaxed from parallel spins, rougher runs with fewer k-points give the states these energies in meV per Fe or Ni atom, by the share of Fe–Fe pairs that are opposed: parallel, 0; 1/6 at 3.54 Å, +34; 1/3 at 3.54 Å, +58; 2/3 at 3.54 Å, +64; all at 3.54 Å, +94. With each relaxed and with the full k-points, the best other state of short period lies 57 meV per Fe or Ni atom higher. An order that turns over less often, as with two layers up and two down, or unevenly, as with one spin in four, lies closer to parallel spins, at +34 meV per Fe or Ni atom in the rougher runs, but isn't counted as the best other state. The list leaves out the state without moments, which lies at +260.", "Band gap (optB88-vdW): none, so it is a metal. The density of states at the Fermi level, averaged over about 0.1 eV, is 0.78 per eV per atom. Its spin polarisation is 61%, in favour of the minority spin."]}, "run_times": {"this_calculation": ["VASP, optB88-vdW single point, 11 runs: from 17 s (4 atoms, 5×5×5 k-mesh, spin-polarised, light settings) to 4.1 min (8 atoms, 512 k-points, spin-polarised) on 16 vCPUs, summing to 13 min.", "VASP, optB88-vdW single point (16 atoms, 256 k-points, spin-polarised, light settings): 3.1 min on 32 vCPUs (AMD EPYC).", "The learned potential PET-OMat, finite-difference Hessian to precondition DFT's relaxation, 3 runs: from 5 s (4 atoms) to 11 s (8 atoms) on 4 vCPUs (AMD EPYC), summing to 21 s.", "VASP, optB88-vdW relaxation, 3 runs (spin-polarised, 3 steps): from 99 s (4 atoms, 500 k-points) to 11 min (8 atoms, 512 k-points) on 16 vCPUs, summing to 16 min.", "VASP, optB88-vdW single point with band energies (4 atoms, 2,916 k-points, bands at 118 k-points, spin-polarised): 1.9 min on 16 vCPUs (AMD EPYC).", "Together these used 10 vCPU-hours."]}}